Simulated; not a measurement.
{"formula": "MgInVS4", "space_group": "Imma", "property": "band gap and magnetic moments under pressure", "method": {"name": "r²SCAN, from cells of slightly less and more volume with the shape and atoms relaxed, at 0 K", "program": "dft", "known_error": "In our tests of r²SCAN on nine mostly stiff crystals without moments, the gap's dE/d ln V was on average 1.0 eV from the measured one and its dE/dP 7 meV per GPa, though a soft crystal's error per GPa can be many times that, and those tests say nothing of a magnet's slopes."}, "notes": ["The remaining notes are on the crystal's structure and ground state.", "r²SCAN can choose the wrong magnetic order, or give one to a crystal that really has none."], "caution": "Some of these results are doubtful; see the notes after them.", "structure": {"cell": {"a": 7.277, "b": 7.46, "c": 10.784}, "sites": [["Mg", "4e", 0, 0.25, 0.6242], ["In", "4a", 0, 0, 0], ["V", "4c", 0.25, 0.25, 0.25], ["S", "8h", 0, 0.024, 0.246], ["S", "8i", 0.2435, 0.25, 0.0197]], "relaxed_in": "r²SCAN", "starting_structure": "a calculated one from the Alexandria database"}, "values": {"gap_slope_with_pressure_meV_per_GPa": -24.3, "gap_slope_with_log_volume_eV": 1.87, "least_direct_gap_slope_with_log_volume_eV": 1.87, "log_moment_slope_with_log_volume": 0.26, "hydrostatic_bulk_modulus_GPa": 77.1}, "ground_state": {"method": "r²SCAN", "program": "dft", "energy_above_hull_meV_per_atom": 50, "band_gap_eV": 0.36, "magnetic_order": "antiferromagnetic"}, "notes_on_the_results": {"notes": ["With 1% less and more volume (steps of 0.01 in ln V), and the shape and atoms relaxed, in the same magnetic order, the pressure changes by +0.79 and −0.76 GPa, which is a bulk modulus of 77.1 GPa. Each 1% of volume changes a by 0.40%, b by 0.34% and c by 0.26%.", "The r²SCAN gap changes by −20 meV when squeezed and by +18 meV when stretched, so dE/d ln V is 1.87 eV and dE/dP is −24.3 meV per GPa.", "The gap stays direct, so the least direct gap has nearly the same slope.", "The integral of the spin density's size, which is 0.33 μB per atom, changes by −0.26% when squeezed and by +0.26% when stretched, so d ln m/d ln V is 0.26.", "Its elastic constants didn't settle whether the structure is mechanically stable, and these results are for it with its symmetry kept.", "The remaining notes are on the crystal's structure and ground state.", "The crystal's relaxation began in space group Imm2 with 14 atoms in the primitive cell, and ended within 0.03 Å of the higher symmetry of space group Imma.", "In its magnetic order, a distortion strains the crystal by up to 0.4% and shifts atoms by up to 0.02 Å, which is averaged out in the structure that is given.", "Without a U, the gap in r²SCAN of a compound with moments on an open d shell can be several times too narrow."]}, "run_times": {"this_property": ["r²SCAN relaxation in a fixed cell, 9 runs (28 atoms, 64 k-points, spin-polarised): from 48 s (1 step) to 2.5 min (4 steps) on 16 vCPUs, summing to 15 min.", "r²SCAN single point with band energies, 3 runs (28 atoms, 64 k-points, bands at 14 k-points, spin-polarised): 34 to 53 s each on 16 vCPUs (AMD EPYC), summing to 2.1 min.", "Together these used 4.4 vCPU-hours."]}}